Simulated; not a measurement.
{"formula": "CuInHfTe2S", "space_group": "Cmcm", "property": "band gap", "method": {"name": "HSE06, without phonons or spin–orbit coupling, but for the values that name the coupling", "program": "dft", "known_error": "In our tests on nine compounds of Cu with an early transition metal, HSE06 was usually too wide, by 0.3 eV on average, and in two such oxides of Ag it was within 0.25."}, "notes": ["The change that spin–orbit coupling makes to the gap is from HSE06 made self-consistent with it."], "structure": {"cell": {"a": 3.958, "b": 15.112, "c": 10.024}, "sites": [["Cu", "4c", 0, 0.4738, 0.25], ["In", "4c", 0, 0.7195, 0.25], ["Hf", "4a", 0, 0, 0], ["Te", "8f", 0, 0.3645, 0.0514], ["S", "4c", 0, 0.0541, 0.25]], "relaxed_in": "r²SCAN", "starting_structure": "a calculated one from the Open Quantum Materials Database"}, "values": {"band_gap_eV": 0.63, "gap_type": "direct", "valence_top_at": "Γ", "conduction_bottom_at": "Γ", "least_direct_gap_eV": 0.63, "band_gap_with_spin_orbit_eV": 0.49, "least_direct_gap_with_spin_orbit_eV": 0.49}, "ground_state": {"method": "r²SCAN", "program": "dft", "energy_above_hull_meV_per_atom": 118, "band_gap_eV": 0.26, "band_gap_with_spin_orbit_eV": 0.18, "magnetic_order": "none"}, "notes_on_the_results": {"notes": ["The coupling changes the ground state's gap by at most a third, and on average narrows its direct gaps by under a third of the least one, so the bands are taken not to be inverted by it."]}, "run_times": {"this_property": ["HSE06 single point with band energies, 6 runs (12 atoms): from 17 s (20 k-points, bands at 5 k-points) to 46 s (48 k-points, bands at 4 k-points) on 16 vCPUs (AMD EPYC), summing to 3.3 min.", "HSE06 single point, 3 runs (12 atoms): from 12 s (20 k-points) to 33 s (81 k-points) on 16 vCPUs (AMD EPYC), summing to 70 s.", "HSE06+SOC single point (12 atoms, 48 k-points): 2.7 min on 32 vCPUs (Intel Xeon).", "HSE06+SOC single point with band energies (12 atoms, 48 k-points, bands at 4 k-points): 3.8 min on 32 vCPUs (Intel Xeon).", "Together these used 4.6 vCPU-hours."]}}